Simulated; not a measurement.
{"material": "amorphous SiO₂/largely crystalline HfO₂ with an oxide layer of 50% Ba and 50% In, at 3.6×10¹⁴ cations/cm²", "family": "thinner and thicker dipole layers between amorphous silica and largely crystalline hafnia", "design": {"dopant": "Ba", "codopant": "In", "share": 50, "cations": 4}, "added_cations_1e14_per_cm2": {"Ba": 1.81, "In": 1.81}, "method": "Learned potentials made this structure. NEP89 quenched the two films, and PET-MAD relaxed them, and then, with every mass set to 25 u, melted the middle of the stack at 5000 K, held it at 3200 K for 4.5 ps, cooled it to 1400 K in 9 ps and then to 100 K, and relaxed it. r²SCAN at 500 eV (PAW, Γ point, dipole correction) then relaxed it for up to 12 steps, towards 0.12 eV/Å. Atoms tagged 0 stayed where the potentials put them, and those tagged 2 moved as one body. The undoped stacks' and crystalline oxides' values were calculated beforehand in the DFT code, with the same PAW files. A threshold shift is the vacuum step of a blank, which is the same stack with a layer of HfO₂, less this stack's. The blank's layer has as many cations as this one. What HSE06 adds to the blank is taken from a blank with eight. No cell was tested for whether bonds still join the silica to the hafnia.", "check_against_measurements": "At this dose the method failed its check. With La, Al and Y, mean shifts from the blank were 0.165 V off, where predicting no shift gives 0.166, though the three came out in the measured order. From the stack with no layer, which wasn't the check's zero, they were 0.05 V off. The measured values were interpolated or scaled from other doses, and the other elements and quantities are unchecked at this one. No measured shift was compared for Ba. No measured shift was compared for In.", "limits": "There is no silicon channel, gate metal or fixed charge, and the layer was put at the interface by hand. The potentials have no explicit long-range electrostatics. PET-MAD's energies favour large dipoles more than r²SCAN's do, so it probably exaggerates differences between layers. The slab's free faces can set its gap. The melt's height is fixed by an assumed volume for each oxide, which the added thickness mostly repeats.", "note": "This is one small glass. Its step scatters from glass to glass by 0.6 to 1.2 V, depending on the layer, so only the mean of many is a prediction. A state's shares are as the DFT code divides it among the atoms, and another division would give other shares.", "zero_of_the_shifts": "The blank only adds HfO₂ to HfO₂, which should shift nothing, yet its vacuum step lies 0.21 ± 0.05 V from that of the stack with no layer, for an unknown cause. So the zero of these shifts is unsure by about that much, and those from the blank were mostly more negative than the measured ones.", "threshold_shift_of_all_cells_V": {"mean": -0.468, "standard_error": 0.082, "cells": 128, "mean_from_the_stack_with_no_layer": -0.255}, "r2SCAN": {"vacuum_step_hafnia_less_silica_eV": -1.307, "slab_gap_eV": 4.248, "highest_filled_state_shares": {"Si": 0.02, "O": 0.95, "Hf": 0.02, "In": 0.0, "Ba": 0.01}, "lowest_empty_state_shares": {"Si": 0.0, "O": 0.39, "Hf": 0.61, "In": 0.0, "Ba": 0.0}, "threshold_shift_V": -0.237, "largest_force_left_eV_per_angstrom": 0.09, "dopants": {"Ba": {"effective_coordination_number": 5.96, "oxygen_bond_angstrom": 2.737, "share_of_its_oxygens_on_Si": 0.73, "share_of_its_oxygens_on_Hf": 0.36}, "In": {"effective_coordination_number": 5.07, "oxygen_bond_angstrom": 2.101, "share_of_its_oxygens_on_Si": 0.4, "share_of_its_oxygens_on_Hf": 0.6}}, "Si_O_Si_bridges": 42, "oxygens_on_one_Si": 12, "O_O_bonds": 0}, "structure_from_the_learned_potentials": {"cell_angstrom": [10.5, 10.5, 28.0], "elements": "Si O Si Si Si O O O O Si O O Si O O O O O Si O O Si O O Si Si O Si O Si O O O O Si O O Si O Si O O O Si Si O Si Si Si O Si O O O Si O O O O O O O O Si O O O O O Si O O O Hf Hf Hf Hf Hf Hf O Hf O Hf O O O O O Hf Hf O O O O Hf O O O Hf O O O O O Hf O O O O Hf Hf Hf Hf O O O O O O O O Hf O Hf O O O Hf O O O O Hf O O O O Hf O Hf O O Hf O In O O Ba O O Ba In O", "tags": "111101100011101111100011001001100010010001111001001111000110010000110111121221211111212122211222211112121211212212112211112112211122112222221222111111111", "positions_angstrom": [[0.298, 7.424, 11.378], [7.842, 10.131, 11.772], [6.442, 9.393, 11.286], [2.652, 7.898, 9.415], [8.864, 7.868, 6.451], [8.666, 3.036, 15.122], [1.835, 7.688, 10.829], [5.533, 2.681, 6.788], [7.373, 4.471, 6.148], [2.384, 2.802, 9.004], [0.347, 8.175, 12.832], [9.163, 3.978, 10.526], [4.669, 4.616, 12.064], [10.433, 10.126, 8.679], [5.401, 10.493, 10.616], [8.59, 1.245, 9.815], [9.59, 7.868, 10.366], [3.379, 1.639, 9.701], [8.184, 7.529, 9.545], [9.747, 3.645, 5.499], [7.304, 3.575, 8.592], [9.928, 2.061, 5.88], [3.47, 5.314, 12.963], [3.866, 9.134, 16.86], [4.35, 5.27, 8.908], [6.373, 3.944, 7.299], [3.323, 9.38, 9.578], [0.784, 9.171, 7.667], [3.167, 4.187, 8.789], [9.493, 4.426, 14.843], [8.984, 4.716, 13.248], [6.188, 0.344, 5.77], [8.029, 0.079, 7.615], [1.421, 7.861, 8.352], [9.889, 4.473, 11.902], [2.064, 2.247, 7.54], [4.922, 0.519, 8.122], [3.547, 1.982, 13.088], [10.311, 8.581, 6.53], [8.949, 4.845, 6.281], [3.718, 6.763, 8.988], [1.442, 6.67, 14.795], [5.748, 8.773, 12.569], [8.486, 4.552, 9.168], [4.233, 0.276, 9.534], [1.906, 10.106, 6.984], [2.13, 1.106, 6.407], [8.609, 1.043, 11.436], [5.07, 1.144, 6.622], [5.334, 5.141, 7.64], [0.933, 2.033, 11.538], [2.246, 1.36, 12.201], [7.878, 2.062, 12.415], [7.871, 5.954, 9.681], [7.746, 10.481, 6.009], [3.649, 1.097, 5.824], [9.071, 6.394, 5.776], [4.853, 5.038, 10.457], [4.371, 0.703, 13.555], [9.815, 1.931, 7.508], [0.899, 1.515, 5.409], [6.092, 4.881, 12.76], [9.45, 4.824, 7.838], [9.256, 0.728, 8.447], [8.181, 7.773, 7.936], [7.981, 8.925, 5.569], [4.379, 2.987, 12.098], [9.05, 9.04, 18.217], [8.751, 1.072, 5.292], [0.441, 7.962, 14.474], [6.946, 8.359, 10.134], [1.133, 2.652, 10.014], [5.425, 9.124, 18.887], [7.104, 9.185, 22.279], [5.332, 7.76, 17.454], [8.854, 6.601, 21.18], [5.351, 1.35, 21.177], [3.462, 5.153, 18.463], [5.351, 6.599, 21.181], [6.828, 6.333, 17.055], [6.894, 5.083, 18.593], [5.439, 1.106, 18.977], [1.747, 2.57, 17.509], [2.891, 2.868, 14.259], [1.85, 10.48, 22.648], [7.394, 3.372, 17.832], [0.106, 5.193, 20.701], [1.942, 6.472, 19.046], [0.103, 9.188, 22.28], [1.851, 6.6, 21.184], [0.099, 10.442, 20.696], [1.868, 1.146, 19.071], [2.741, 4.228, 16.636], [3.6, 10.437, 20.693], [0.103, 3.936, 22.282], [7.103, 2.462, 20.89], [1.85, 2.786, 22.705], [8.8, 6.064, 18.906], [8.703, 7.347, 16.783], [1.78, 9.221, 18.329], [1.938, 3.893, 18.996], [8.854, 8.037, 22.707], [1.434, 9.033, 15.236], [5.351, 10.478, 22.65], [7.221, 10.156, 18.485], [0.103, 7.718, 20.89], [10.235, 0.946, 11.687], [5.836, 2.658, 15.272], [8.85, 10.479, 22.654], [3.673, 10.437, 18.487], [8.853, 1.35, 21.179], [3.603, 9.186, 22.278], [0.087, 10.329, 18.59], [1.852, 8.04, 22.708], [3.607, 1.541, 17.198], [0.238, 1.116, 17.044], [7.104, 10.436, 20.694], [3.601, 7.712, 20.892], [0.234, 6.964, 17.276], [8.96, 5.595, 15.779], [5.082, 3.972, 18.308], [5.596, 2.352, 17.179], [0.102, 2.47, 20.887], [2.402, 4.733, 14.662], [7.144, 0.918, 16.933], [7.103, 7.712, 20.89], [8.849, 5.228, 22.651], [2.059, 7.901, 16.834], [8.85, 1.028, 19.051], [9.449, 8.147, 15.084], [5.352, 2.786, 22.704], [3.598, 5.185, 20.698], [0.24, 5.352, 18.58], [6.978, 8.778, 16.772], [7.1, 5.186, 20.696], [3.601, 2.463, 20.89], [5.35, 5.227, 22.654], [3.601, 3.934, 22.281], [8.854, 2.787, 22.707], [1.849, 1.352, 21.176], [3.651, 6.603, 16.915], [5.352, 8.037, 22.704], [7.102, 3.934, 22.279], [1.852, 5.229, 22.66], [6.996, 3.392, 13.732], [5.238, 6.404, 19.069], [0.169, 5.845, 11.6], [6.715, 10.442, 14.419], [0.482, 3.37, 12.323], [0.556, 4.143, 14.853], [3.231, 9.078, 12.938], [8.929, 2.243, 17.083], [10.416, 3.691, 17.551]]}, "structure_after_r2SCAN": {"cell_angstrom": [10.5, 10.5, 28.0], "elements": "Si O Si Si Si O O O O Si O O Si O O O O O Si O O Si O O Si Si O Si O Si O O O O Si O O Si O Si O O O Si Si O Si Si Si O Si O O O Si O O O O O O O O Si O O O O O Si O O O Hf Hf Hf Hf Hf Hf O Hf O Hf O O O O O Hf Hf O O O O Hf O O O Hf O O O O O Hf O O O O Hf Hf Hf Hf O O O O O O O O Hf O Hf O O O Hf O O O O Hf O O O O Hf O Hf O O Hf O In O O Ba O O Ba In O", "tags": "111101100011101111100011001001100010010001111001001111000110010000110111121221211111212122211222211112121211212212112211112112211122112222221222111111111", "positions_angstrom": [[0.332, 7.485, 11.276], [7.875, 10.16, 11.72], [6.468, 9.412, 11.272], [2.678, 7.922, 9.382], [8.864, 7.868, 6.451], [8.744, 3.265, 14.921], [1.879, 7.768, 10.797], [5.533, 2.681, 6.788], [7.373, 4.471, 6.148], [2.384, 2.802, 9.004], [0.319, 8.318, 12.669], [9.214, 4.003, 10.474], [4.728, 4.723, 11.988], [10.433, 10.126, 8.679], [5.408, 10.51, 10.62], [8.61, 1.284, 9.796], [9.601, 7.882, 10.286], [3.385, 1.649, 9.706], [8.175, 7.526, 9.532], [9.747, 3.645, 5.499], [7.304, 3.575, 8.592], [9.928, 2.061, 5.88], [3.495, 5.478, 12.762], [3.946, 9.417, 16.57], [4.35, 5.27, 8.908], [6.373, 3.944, 7.299], [3.349, 9.4, 9.537], [0.784, 9.171, 7.667], [3.167, 4.187, 8.789], [9.548, 4.667, 14.677], [9.029, 4.93, 13.083], [6.188, 0.344, 5.77], [8.029, 0.079, 7.615], [1.421, 7.861, 8.352], [9.967, 4.565, 11.796], [2.064, 2.247, 7.54], [4.922, 0.519, 8.122], [3.573, 2.115, 13.064], [10.311, 8.581, 6.53], [8.949, 4.845, 6.281], [3.718, 6.763, 8.988], [1.51, 6.909, 14.57], [5.786, 8.828, 12.575], [8.48, 4.563, 9.149], [4.246, 0.295, 9.532], [1.906, 10.106, 6.984], [2.13, 1.106, 6.407], [8.64, 1.073, 11.405], [5.07, 1.144, 6.622], [5.334, 5.141, 7.64], [0.945, 2.082, 11.533], [2.278, 1.458, 12.188], [7.89, 2.103, 12.352], [7.857, 5.955, 9.68], [7.746, 10.481, 6.009], [3.649, 1.097, 5.824], [9.071, 6.394, 5.776], [4.951, 5.053, 10.389], [4.386, 0.833, 13.527], [9.815, 1.931, 7.508], [0.899, 1.515, 5.409], [6.119, 5.076, 12.7], [9.45, 4.824, 7.838], [9.256, 0.728, 8.447], [8.181, 7.773, 7.936], [7.981, 8.925, 5.569], [4.436, 3.1, 12.072], [9.151, 9.325, 17.98], [8.751, 1.072, 5.292], [0.466, 8.175, 14.301], [6.943, 8.361, 10.13], [1.127, 2.658, 9.996], [5.499, 9.417, 18.605], [7.213, 9.502, 21.973], [5.416, 8.048, 17.171], [8.963, 6.918, 20.874], [5.461, 1.667, 20.872], [3.567, 5.439, 18.182], [5.461, 6.916, 20.875], [6.89, 6.608, 16.76], [6.988, 5.367, 18.295], [5.541, 1.394, 18.702], [1.84, 2.846, 17.217], [2.888, 3.051, 14.178], [1.96, 10.797, 22.343], [7.493, 3.658, 17.561], [0.216, 5.51, 20.395], [2.055, 6.784, 18.719], [0.212, 9.505, 21.974], [1.961, 6.917, 20.879], [0.208, 10.759, 20.39], [1.954, 1.448, 18.774], [2.838, 4.527, 16.399], [3.71, 10.754, 20.388], [0.212, 4.253, 21.976], [7.213, 2.78, 20.584], [1.959, 3.103, 22.399], [8.894, 6.36, 18.606], [8.761, 7.621, 16.577], [1.894, 9.511, 18.085], [2.038, 4.185, 18.713], [8.963, 8.354, 22.401], [1.442, 9.271, 15.041], [5.461, 10.795, 22.344], [7.314, 10.427, 18.23], [0.213, 8.035, 20.584], [10.258, 0.986, 11.691], [5.87, 2.87, 15.034], [8.96, 10.796, 22.348], [3.76, 10.718, 18.196], [8.963, 1.667, 20.873], [3.712, 9.503, 21.972], [0.198, 10.609, 18.301], [1.962, 8.357, 22.402], [3.707, 1.827, 16.941], [0.351, 1.377, 16.738], [7.214, 10.753, 20.388], [3.711, 8.029, 20.586], [0.314, 7.255, 17.016], [9.037, 5.83, 15.614], [5.189, 4.273, 18.035], [5.69, 2.632, 16.946], [0.211, 2.787, 20.581], [2.45, 4.966, 14.456], [7.234, 1.191, 16.694], [7.213, 8.03, 20.585], [8.959, 5.545, 22.345], [2.15, 8.15, 16.628], [8.963, 1.327, 18.76], [9.47, 8.388, 14.877], [5.462, 3.103, 22.398], [3.708, 5.502, 20.392], [0.338, 5.626, 18.287], [7.085, 9.062, 16.543], [7.209, 5.504, 20.39], [3.711, 2.78, 20.584], [5.46, 5.544, 22.348], [3.71, 4.252, 21.975], [8.963, 3.104, 22.401], [1.959, 1.669, 20.87], [3.759, 6.878, 16.616], [5.462, 8.354, 22.399], [7.212, 4.251, 21.973], [1.962, 5.546, 22.355], [7.093, 3.572, 13.554], [5.339, 6.708, 18.777], [0.302, 5.893, 11.46], [6.767, 10.638, 14.284], [0.499, 3.437, 12.285], [0.611, 4.39, 14.697], [3.275, 9.211, 12.859], [9.024, 2.488, 16.85], [10.49, 3.938, 17.333]]}, "run_times": ["melt and quench of 2 cells with the learned potential PET-MAD, 64 runs (153 atoms): 2,117 to 4,718 s each on 4 vCPUs (AMD EPYC, Intel Xeon).", "r²SCAN relaxation, 128 runs (153 atoms): 93 to 873 s each on 16 vCPUs (AMD EPYC, Intel Xeon).", "HSE06 single point, 4 runs (153 atoms): 339 to 853 s each on 16 vCPUs (AMD EPYC, Intel Xeon)."]}